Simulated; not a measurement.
{"formula": "Y3Pd5", "space_group": "P-62m", "property": "relaxed structure and formation energy", "method": {"name": "r²SCAN", "program": "dft", "known_error": "On alloys and other crystals with few anions or none in our tests, it missed measured formation enthalpies by 0.05 eV per atom and volumes by 1.5% on average. Its competing phases and elements may have used any of our builds. Put on one zero, their energies agreed within 0.13 meV per atom in nine of ten, but about one magnetic run in fifty ended in another state."}, "notes": ["A learned potential took the relaxation's first steps, and DFT finished it. No distortion of lower symmetry was looked for, except any that an order of spins or orbitals brings, so the crystal may be unstable against one.", "The hull is built from a list of measured and predicted phases of these elements, in the same method. Most of those were relaxed by a learned potential and then loosely by DFT, which in a few left the potential's cell as it was.", "In our tests the cohesive energies of 22 transition metals missed by 0.4 eV per atom on average, and a compound carries its elements' errors in proportion.", "The states at the Fermi level are averaged over about 0.1 eV.", "A label such as Pd1 counts that element's sites, in the structure's order.", "The formation energy is relative to hcp Y (ferromagnetic in r²SCAN, unlike the real metal; the moments lower that metal by about 40 meV per Y atom) and fcc Pd (ferromagnetic in r²SCAN, unlike the real metal; the moments lower that metal by about 10 meV per Pd atom)."], "structure": {"cell": {"a": 7.006, "c": 3.792}, "sites": [["Y", "3f", 0.3622, 0, 0], ["Pd", "2d", "1/3", "2/3", 0.5], ["Pd", "3g", 0.7691, 0, 0.5]], "relaxed_in": "r²SCAN", "before_relaxation": {"source": "a calculated one, made by putting other elements into a structure from the Materials Project or the Crystallography Open Database and relaxing it with the learned potential PET-OMat", "space_group": "P-62m", "cell": {"a": 7.115, "c": 3.746}, "sites": [["Y", "3f", 0.3628, 0, 0], ["Pd", "2d", "1/3", "2/3", 0.5], ["Pd", "3g", 0.7684, 0, 0.5]]}}, "values": {"formation_energy_eV_per_atom": -0.905, "energy_above_hull_meV_per_atom": 25, "cohesive_energy_eV_per_atom": 5.01, "band_gap_eV": 0.0, "states_at_fermi_level_per_eV_per_atom": 0.49, "unenhanced_sommerfeld_coefficient_mJ_per_K2_per_mol_of_atoms": 1.14, "density_g_per_cm3": 8.23, "volume_Å3_per_atom": 20.15, "magnetic_order": "none", "dimensions_of_bonding": 3, "is_polar": false, "nearest_neighbours_Å": {"Pd–Pd": 2.77, "Y–Pd": 2.92}, "neighbours": {"Y": "10 Pd (4 at 2.92, 4 at 2.94 and 2 at 3.42 Å)", "Pd1": "3 Pd at 2.77 Å and 6 Y at 2.94 Å", "Pd2": "4 Pd (2 at 2.77 and 2 at 2.80 Å) and 6 Y (4 at 2.92 and 2 at 3.42 Å)"}, "shortest_distances_of_other_pairs_Å": {"Y–Y": 3.79}, "lowest_mixture_of_other_formulas": [{"formula": "Y3Pd4", "space_group": "R-3", "share_of_atoms": 0.7, "formation_energy_eV_per_atom": -0.933, "structure_is_from": "the Materials Project"}, {"formula": "YPd3", "space_group": "Pm-3m", "share_of_atoms": 0.3, "formation_energy_eV_per_atom": -0.883, "structure_is_from": "the Materials Project"}], "energy_above_that_mixture_meV_per_atom": 13}, "notes_on_the_results": {"notes": ["The crystal lies 25 meV per atom above another structure of this formula, one from Alexandria in space group Cmcm. That structure has a formation energy of −0.930 eV per atom and 19.6 Å³ per atom, and is listed with 16 atoms in its primitive cell. On its own mesh of k-points, that structure's gap is zero in r²SCAN.", "The relaxed crystal is itself among the listed phases, one built by analogy with a form of Ce₃Pd₅.", "No lower state came from starting with parallel or opposed spins."]}, "run_times": {"relaxation_and_ground_state": ["The learned potential PET-MAD, first guess at the structure, which DFT may not use (8 atoms): 9 s on 4 vCPUs (AMD EPYC).", "r²SCAN single point, 11 runs: from 8 s (8 atoms, 225 k-points, light settings) to 44 s (16 atoms, 5×5×5 k-mesh, spin-polarised, light settings) on 4 vCPUs (AMD EPYC), summing to 3.2 min.", "r²SCAN single point, 3 runs (16 atoms, spin-polarised, light settings): from 21 s (180 k-points) to 22 s (162 k-points) on 16 vCPUs (AMD EPYC), summing to 64 s.", "r²SCAN relaxation (8 atoms, 270 k-points, 5 steps): 23 s on 4 vCPUs (AMD EPYC).", "r²SCAN single point with band energies (8 atoms, 396 k-points, bands at 144 k-points): 43 s on 4 vCPUs (AMD EPYC).", "Together these used 35 vCPU-minutes."]}}